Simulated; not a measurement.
{"formula": "VNi14Sn", "space_group": "P4/mmm", "property": "plasma frequency and Fermi velocity", "method": {"name": "r²SCAN", "program": "The DFT code and BoltzTraP2 26.3.1", "known_error": "In our tests on 28 metals, its plasma frequencies missed the measured ones by 13% in the median and were mostly too high, most of all in the magnets Fe and FeSn, at 1.7 and 2.6 times the measured."}, "notes": ["BoltzTraP2 interpolated the bands from 700 irreducible k-points. The sums over the Fermi surface are at 300 K, without spin–orbit coupling. The plasma frequency is Drude's, unscreened. All electrons are taken to have one mean free path λ, which isn't calculated. Correlations that make electrons heavier are left out.", "These are the figures of the magnetic order that is given, and can change much with that order.", "The remaining notes are on the crystal's structure and ground state.", "r²SCAN can give a metal moments that are too large, or that the real one lacks, and can choose the wrong order."], "values": {"plasma_frequency_eV": 2.92, "rms_fermi_velocity_1e5_m_per_s": 1.82, "resistivity_times_mean_free_path_1e-16_ohm_m2": 13.8, "lowest_plasma_frequency_eV": 2.49, "highest_plasma_frequency_eV": 3.11, "resistivity_times_mean_free_path_along_best_axis_1e-16_ohm_m2": 12.3, "resistivity_times_mean_free_path_along_worst_axis_1e-16_ohm_m2": 18.0, "spin_polarisation_of_current_percent": 28}, "structure": {"cell": {"a": 5.032, "c": 7.051}, "sites": [["V", "1a", 0, 0, 0], ["Ni", "1b", 0, 0, 0.5], ["Ni", "1d", 0.5, 0.5, 0.5], ["Ni", "2e", 0, 0.5, 0.5], ["Ni", "2f", 0, 0.5, 0], ["Ni", "8r", 0.2442, 0.2442, 0.2593], ["Sn", "1c", 0.5, 0.5, 0]], "relaxed_in": "r²SCAN", "starting_structure": "a calculated one from the Alexandria database"}, "ground_state": {"method": "r²SCAN", "program": "dft", "energy_above_hull_meV_per_atom": 51, "magnetic_order": "ferrimagnetic"}, "notes_on_the_results": {"notes": ["The plasma frequency is 3.11 eV in the ab plane and 2.49 along c, with a root mean square of 2.92.", "The resistivity times λ is 12.3 × 10⁻¹⁶ Ω m² in the ab plane and 18.0 along c, with a harmonic mean of 13.8.", "The mean plasma frequency is 2.34 eV for the majority spin and 1.75 eV for the minority spin, which add in squares. In these sums the two spins have 0.15 and 0.95 states per eV and atom, with root-mean-square velocities of 3.95 and 1.17 × 10⁵ m/s. With one relaxation time, the current's spin polarisation is 28%, in favour of the majority spin."]}, "run_times": {"this_property": ["r²SCAN single point with band energies, 12 runs (16 atoms, 1,210 k-points, spin-polarised): from 31 s to 3.8 min (both of those: bands at 160 k-points) on 16 vCPUs, summing to 14 min.", "BoltzTraP2, band interpolation and Boltzmann transport, 4 runs (16 atoms, 26 bands): from 5 s (50 irreducible k-points) to 9 s (700 irreducible k-points) on 4 vCPUs (AMD EPYC), summing to 25 s.", "Together these used 3.8 vCPU-hours."]}}